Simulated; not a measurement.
{"title": "On α-cristobalite SiO₂(101) with 4.9 F per nm², SiHCl(CH₃)₂ hands one Cl to one Si atom, and leaves with one of the surface's halogen atoms", "sort": "barrier of a ligand exchange", "process": "A model of a step in thermal atomic layer etching. Materials and reagents are varied systematically, so this pair needn't be a known or workable etch.", "equation": "F* + SiHCl(CH₃)₂ → Cl* + SiHF(CH₃)₂", "notation": "A star marks what is bound to the surface. Each gas is the one written molecule, though some would condense or form dimers, as those of Al and Ga do strongly.", "surface": "α-cristobalite SiO₂(101) with 4.9 F per nm². The reacting atom is one of the top Si atoms, chosen for its bonds to F. It starts with 3 O and 1 F as neighbours, of which 1 F is terminal. Only paths that hand the ligand to that atom were searched.", "series": [{"series": "On fluorides and fluorinated surfaces, SiHCl(CH₃)₂ hands one Cl to a metal atom, and leaves with one of the surface's halogen atoms", "what_changes": "the surface", "here": "α-cristobalite SiO₂(101) with 4.9 F per nm²"}, {"series": "On α-cristobalite SiO₂(101) with 4.9 F per nm², a reagent hands one Cl to one Si atom, and leaves with one of the surface's halogen atoms", "what_changes": "the reagent", "here": "SiHCl(CH₃)₂"}, {"series": "On α-cristobalite SiO₂(101) with 4.9 F per nm², a compound of Si hands one Cl to one Si atom, and leaves with one of the surface's halogen atoms", "what_changes": "the ligands that stay", "here": "SiHCl(CH₃)₂"}], "method": {"slab": "The slab was cut from the bulk crystal, with two sheets of tetrahedra. Its lowest layers are held at the bulk's places, and their cut bonds are capped with H. Its top was annealed with the learned potential PET-MAD-S 1.6, and r²SCAN+rVV10 then chose among several forms. For this record DFT relaxed all but the 40 held atoms of the slab's 104 (Si₃₂H₈O₅₆F₈), in a periodic cell of 12.86 by 12.86 Å at 99° (1.63 nm²) that is 25 Å high.", "dft": "Plane-wave PAW DFT, with a cutoff of 570 eV (around which the plane waves fade out), the Γ point alone, Gaussian smearing of 0.02 eV and a dipole correction. Each gas is one molecule in a box, at the same cutoff. Structures were converged on r²SCAN+rVV10's own forces, to 0.03 eV/Å unless a doubt says otherwise, by our optimiser, in which a learned potential only chooses the next point. Each energy is then a single point with a search for lower electronic states, magnetic ones included. The values in HSE06-D3(BJ), rev-vdW-DF2, RPBE and ωB97M-V are such single points on r²SCAN+rVV10's structures, and not those methods' own minima or saddles. RPBE has no dispersion term, so can put a state that dispersion binds, as it does a large adsorbed molecule, far too high.", "search": "Paths were searched with the potential PET-MAD (PET-MAD-S 1.6, learned from r²SCAN without spin), with D3(BJ) added. From 1 choice of reacting atoms it relaxed 224 poses with the bonds half made, tried to climb from 32 of them to saddles, and drove the bonds from 20 other starts, and found 21 paths, repeats included. 2 of the lowest paths were then tried in DFT. The record gives one that runs downhill from the gas if there is one, and otherwise the lowest, preferring those without side reactions. Each saddle has a negative curvature in DFT, and was followed down on both sides. A lower path, or another reaction altogether, may exist. Any barrier between the gas and the path's start wasn't searched for in DFT. Where a path's products lie above its saddle, it was ranked mostly by their energy in the potential. The potential also searched for deeper bound states, from about 30 starts in which the ligand had already passed. By the potential, none was deep enough for its rise to the products to exceed the path's largest.", "clusters": "A value “on a cluster” is the slab's in ωB97M-V, plus the named method's less ωB97M-V's on C2H10ClFO3Si2, which is cut from each structure around the reacting atoms, with H on its 3 cut bonds. A gas is its own cluster. Those runs are the DFT code's, all-electron and scalar-relativistic, with the functionals in x2c-TZVPPall with added diffuse functions, and with no counterpoise correction. CCSD(T) is on restricted Hartree–Fock orbitals, with a frozen core and frozen natural orbitals, in x2c-TZVPPall, and MP2 adds the step to x2c-QZVPPall with diffuse functions, without extrapolating. Whatever the cluster leaves out, such as most of a molecule's binding by dispersion, stays the hybrid's. As a test of the cut, the change from r²SCAN+rVV10 to ωB97M-V in the barrier differs by 0.01 eV between cluster and slab, or 1% of that value.", "zero_point_terms": "They are harmonic, from the vibrations of 16 atoms at and around the reacting bonds, with all the others held.", "warnings": "The optimiser's points go through the program's interface for dynamics, which can warn of a trajectory's energy whenever the search jumps to an unrelated structure. A real change of electronic state at a given structure shows against its single point, and is then listed as a doubt."}, "known_errors": ["This sort missed our check against the temperatures at which chlorosilanes begin to exchange Cl for F on fluoride powders, which tests only an order. Over 14 cases, the path's highest point over the free reagent in r²SCAN+rVV10 put 16 of 22 like pairs (73%) in the measured order, where the mark was 75% and chance gives 50%. No other reagent or sort of surface was tested. Si(CH₃)₄, which doesn't react, lay above SiCl₄ on 5 of the 5 fluorides that have both values, where the mark was 5 of 6. No single step's measured barrier was found.", "A search with twice the effort and another seed led DFT to a highest saddle or a product over 0.1 eV lower in 8 of 28 repeated cases (by up to 1.19 eV), and to another sort of outcome in 3. On bare oxides alone, it found a lower one in 4 of 7. A finer k-mesh changed 14 cases' energies by 0.003 eV on average (0.4% of their mean size), and by at most 0.01.", "Molecules and crystals passed our check of the changes between like cases, against measured or tabulated enthalpies, which include the vibrations that these energies lack. r²SCAN+rVV10's mean errors, with their shares of the enthalpies' mean size, were 0.17 eV (5%) for 19 sublimations of halides, 0.10 eV (9%) for 13 gaseous dimers and adducts, 0.31 eV (33%) for 9 gas reactions that each exchange two to four F for Cl (half of it from InF₃ alone) and 0.33 eV (35%) for 4 reactions that form gaseous acetylacetonates. In the first two groups its values mostly lie above the enthalpies. On r²SCAN+rVV10's structures the four shares were 4, 8, 50 and 52% in HSE06-D3(BJ); 11, 10, 39 and 46% in rev-vdW-DF2; 43, 42, 41 and 53% in RPBE; 4, 5, 35 and 24% in ωB97M-V.", "Energies are electronic ones, extrapolated to no smearing, with no zero-point, thermal or entropy terms and no spin–orbit coupling. They hold for this slab and coverage, and the slab's size wasn't varied for this case."], "reacting_bonds": {"site_and_mechanism": "Si goes to a terminal F of the same Si atom", "bonds_to_form": ["Cl107–Si82", "Si105–F102"], "bonds_to_break": ["Si105–Cl107"], "bonds_free_to_break_or_stay": ["F102–Si82"]}, "outcome": "One saddle was found on the path.", "values": [{"quantity": "barrier", "definition": "The energy of the saddle less that of the adsorbed complex. The path itself starts 0.05 eV above the latter, and no barrier between those two was calculated.", "eV": {"r²SCAN+rVV10": 1.9, "CCSD(T) on a cluster": 2.07, "HSE06-D3(BJ)": 1.92, "rev-vdW-DF2": 1.78, "RPBE": 1.93, "ωB97M-V": 1.88}, "agreement": "The slab's 4 methods with dispersion span 0.14 eV, or 7% of r²SCAN+rVV10's value.", "zero_point_term_to_add_eV": {"r²SCAN+rVV10": -0.01}}, {"quantity": "saddle's energy from the gas", "definition": "The energy of the saddle less that of the reactants apart. It's negative where the saddle lies below the gas's level.", "eV": {"r²SCAN+rVV10": 1.48, "CCSD(T) on a cluster": 1.66, "HSE06-D3(BJ)": 1.47, "rev-vdW-DF2": 1.44, "RPBE": 2.14, "ωB97M-V": 1.45}, "agreement": "The slab's 4 methods with dispersion agree on the sign, and span 0.04 eV, or 3% of r²SCAN+rVV10's value. RPBE, without dispersion, has the same sign as r²SCAN+rVV10.", "zero_point_term_to_add_eV": {"r²SCAN+rVV10": 0.01}}, {"quantity": "reverse barrier", "definition": "The energy of the saddle less that of the path's end.", "eV": {"r²SCAN+rVV10": 1.63, "CCSD(T) on a cluster": 1.79, "HSE06-D3(BJ)": 1.66, "rev-vdW-DF2": 1.54, "RPBE": 1.79, "ωB97M-V": 1.62}, "agreement": "The slab's 4 methods with dispersion span 0.12 eV, or 7% of r²SCAN+rVV10's value.", "zero_point_term_to_add_eV": {"r²SCAN+rVV10": 0.0}}, {"quantity": "largest rise", "definition": "Each method's own largest rise from one state to a later one, between the reactants and the products, among the states that it calculated. In r²SCAN+rVV10 it's from the adsorbed complex to the saddle.", "eV": {"r²SCAN+rVV10": 1.9, "CCSD(T) on a cluster": 2.07, "HSE06-D3(BJ)": 1.92, "rev-vdW-DF2": 1.78, "RPBE": 2.14, "ωB97M-V": 1.88}, "agreement": "The slab's 4 methods with dispersion span 0.14 eV, or 7% of r²SCAN+rVV10's value.", "zero_point_term_to_add_eV": {"r²SCAN+rVV10": -0.01}}, {"quantity": "adsorption energy", "definition": "The energy of the adsorbed complex less that of the reactants apart. It's negative where the gas binds, before it reacts. Only places near the reacting sites were searched.", "eV": {"r²SCAN+rVV10": -0.41, "CCSD(T) on a cluster": -0.42, "HSE06-D3(BJ)": -0.45, "rev-vdW-DF2": -0.35, "RPBE": 0.21, "ωB97M-V": -0.43}, "agreement": "The slab's 4 methods with dispersion agree on the sign, and span 0.10 eV, or 24% of r²SCAN+rVV10's value. RPBE, without dispersion, has the opposite sign to r²SCAN+rVV10.", "zero_point_term_to_add_eV": {"r²SCAN+rVV10": 0.02}}, {"quantity": "reaction energy", "definition": "The energy of the products apart less that of the reactants apart. It's negative where the step releases energy. The surface after was relaxed from this path's end, and may not be in its lowest form.", "eV": {"r²SCAN+rVV10": 0.14, "CCSD(T) on a cluster": 0.15, "HSE06-D3(BJ)": 0.12, "rev-vdW-DF2": 0.12, "RPBE": 0.19, "ωB97M-V": 0.12}, "agreement": "The slab's 4 methods with dispersion agree on the sign, and span 0.02 eV, or 14% of r²SCAN+rVV10's value. RPBE, without dispersion, has the same sign as r²SCAN+rVV10.", "zero_point_term_to_add_eV": {"r²SCAN+rVV10": -0.01}}, {"quantity": "reaction energy before anything leaves", "definition": "The energy of the path's end less that of the reactants apart.", "eV": {"r²SCAN+rVV10": -0.15, "CCSD(T) on a cluster": -0.14, "HSE06-D3(BJ)": -0.19, "rev-vdW-DF2": -0.11, "RPBE": 0.35, "ωB97M-V": -0.17}, "agreement": "The slab's 4 methods with dispersion agree on the sign, and span 0.08 eV, or 53% of r²SCAN+rVV10's value. RPBE, without dispersion, has the opposite sign to r²SCAN+rVV10.", "zero_point_term_to_add_eV": {"r²SCAN+rVV10": 0.01}}, {"quantity": "desorption energy of what leaves", "definition": "The energy of the products apart less that of the path's end. It includes the surface's relaxation afterwards, and no barrier to it was searched for.", "eV": {"r²SCAN+rVV10": 0.29, "CCSD(T) on a cluster": 0.29, "HSE06-D3(BJ)": 0.3, "rev-vdW-DF2": 0.23, "RPBE": -0.16, "ωB97M-V": 0.29}, "agreement": "The slab's 4 methods with dispersion agree on the sign, and span 0.07 eV, or 24% of r²SCAN+rVV10's value. RPBE, without dispersion, has the opposite sign to r²SCAN+rVV10.", "zero_point_term_to_add_eV": {"r²SCAN+rVV10": -0.02}}], "rate_constants": {"about": "log₁₀ of rates in s⁻¹ over one saddle at one site, by harmonic transition-state theory. Each takes its method's energies, and r²SCAN+rVV10's quantum vibrations of the atoms that the zero-point terms cover, with those under 50 cm⁻¹ raised to that. The spread is that of the methods with dispersion. It isn't the whole error, since tunnelling, other paths, anharmonic motion and the other atoms' entropy are left out. None is given where a barrier is too low for the theory, or from a molecule that the method binds by under 3kT. They haven't been checked against measurements, and aren't rates of growth or etching.", "tables": [{"of": "From the gas over the saddle. It's for a free site and an ideal gas at 1 Torr, and holds while adsorbed molecules mostly desorb again. None is given where they would mostly fill the site.", "rates": [{"celsius": 150, "log10_per_second": {"r²SCAN+rVV10": -17.9, "CCSD(T) on a cluster": -19.9, "HSE06-D3(BJ)": -17.8, "rev-vdW-DF2": -17.3, "RPBE": -25.7, "ωB97M-V": -17.5}, "spread_in_decades": 2.6}, {"celsius": 250, "log10_per_second": {"r²SCAN+rVV10": -14.3, "CCSD(T) on a cluster": -16.0, "HSE06-D3(BJ)": -14.2, "rev-vdW-DF2": -13.9, "RPBE": -20.7, "ωB97M-V": -14.0}, "spread_in_decades": 2.1}, {"celsius": 350, "log10_per_second": {"r²SCAN+rVV10": -11.9, "CCSD(T) on a cluster": -13.3, "HSE06-D3(BJ)": -11.8, "rev-vdW-DF2": -11.5, "RPBE": -17.2, "ωB97M-V": -11.6}, "spread_in_decades": 1.8}]}, {"of": "From the adsorbed complex over the saddle. The molecule can desorb instead, so this doesn't rank gases by how readily they react.", "rates": [{"celsius": 150, "log10_per_second": {"r²SCAN+rVV10": -10.8, "CCSD(T) on a cluster": -12.9, "HSE06-D3(BJ)": -11.1, "rev-vdW-DF2": -9.4, "RPBE": null, "ωB97M-V": -10.6}, "spread_in_decades": 3.5}, {"celsius": 250, "log10_per_second": {"r²SCAN+rVV10": -6.5, "CCSD(T) on a cluster": -8.2, "HSE06-D3(BJ)": -6.7, "rev-vdW-DF2": -5.4, "RPBE": null, "ωB97M-V": -6.3}, "spread_in_decades": 2.8}, {"celsius": 350, "log10_per_second": {"r²SCAN+rVV10": -3.6, "CCSD(T) on a cluster": -5.0, "HSE06-D3(BJ)": -3.8, "rev-vdW-DF2": -2.6, "RPBE": null, "ωB97M-V": -3.4}, "spread_in_decades": 2.4}]}, {"of": "Backwards from the path's end over the saddle. The molecule can desorb instead, so this doesn't rank gases by how readily they react.", "rates": [{"celsius": 150, "log10_per_second": {"r²SCAN+rVV10": -8.1, "CCSD(T) on a cluster": -10.0, "HSE06-D3(BJ)": -8.5, "rev-vdW-DF2": -7.1, "RPBE": null, "ωB97M-V": -8.0}, "spread_in_decades": 2.9}, {"celsius": 250, "log10_per_second": {"r²SCAN+rVV10": -4.4, "CCSD(T) on a cluster": -6.0, "HSE06-D3(BJ)": -4.7, "rev-vdW-DF2": -3.6, "RPBE": null, "ωB97M-V": -4.3}, "spread_in_decades": 2.4}, {"celsius": 350, "log10_per_second": {"r²SCAN+rVV10": -1.9, "CCSD(T) on a cluster": -3.2, "HSE06-D3(BJ)": -2.1, "rev-vdW-DF2": -1.2, "RPBE": null, "ωB97M-V": -1.8}, "spread_in_decades": 2.0}]}]}, "states": {"about": "All of these are r²SCAN+rVV10's, unless a key names another method. An atom's number is its place in the cell, and a bonded neighbour is any atom within about 1.3 times the sum of the covalent radii, which at a saddle can be a mere contact. Energies count from the surface before the step, with any arriving gas far away. An imaginary wavenumber is from DFT's curvature along a direction that the optimiser's model gave, so its size is a lower limit. A slab's gap and edges are those of the whole thin slab at its k-points, surface states and underside included, so they aren't the material's own. Where a molecule has no bound empty level, its LUMO is a state of its box. The dipole is the whole cell's, and is positive where its positive end is on top.", "in_order": [{"state": "the surface before the step", "is": "a minimum", "lengths_Å": {"F102–Si82": 1.57}, "bonded_neighbours_Å": {"Si82": "F102 1.57, O86 1.61, O80 1.61, O58 1.62", "F102": "Si82 1.57"}, "bader_charges_e": {"Si82": 3.37, "F102": -0.86}, "gap_eV": {"r²SCAN+rVV10": 7.07, "HSE06-D3(BJ)": 8.23}, "band_edges_from_the_vacuum_eV": {"r²SCAN+rVV10": {"highest_filled": -9.39, "lowest_empty": -2.32}, "HSE06-D3(BJ)": {"highest_filled": -10.29, "lowest_empty": -2.06}}, "dipole_e_Å": -1.07}, {"state": "the arriving gas", "is": "a molecule of SiC₂H₇Cl", "lengths_Å": {"Si105–Cl107": 2.07}, "bonded_neighbours_Å": {"Si105": "H106 1.48, C108 1.86, C112 1.86, Cl107 2.07", "Cl107": "Si105 2.07"}, "bader_charges_e": {"Si105": 2.92, "Cl107": -0.8}, "homo_lumo_gap_eV": {"r²SCAN+rVV10": 7.35, "HSE06-D3(BJ)": 7.63}}, {"state": "the adsorbed complex", "is": "a minimum off the path, the lowest that was found with the gas whole, which may lie at another site", "energy_eV": -0.41, "lengths_Å": {"Si105–Cl107": 2.09, "Cl107–Si82": 3.64, "Cl107–Si73": 3.79}, "bonded_neighbours_Å": {"Si73": "F97 1.57, O68 1.61, O71 1.61, O49 1.61", "Si82": "F102 1.57, O86 1.61, O80 1.61, O58 1.62", "Si105": "H106 1.48, C108 1.85, C112 1.85, Cl107 2.09", "Cl107": "Si105 2.09"}, "bader_charges_e": {"Si73": 3.37, "Si82": 3.37, "Si105": 2.91, "Cl107": -0.79, "sum over the atoms from the gas": 0.03}, "gap_eV": {"r²SCAN+rVV10": 5.64, "HSE06-D3(BJ)": 6.52}, "dipole_e_Å": -0.78}, {"state": "the path's start", "is": "a minimum", "energy_eV": -0.36, "lengths_Å": {"Cl107–Si82": 3.61, "Si105–F102": 3.35, "Si105–Cl107": 2.09, "F102–Si82": 1.57}}, {"state": "the saddle", "is": "a saddle", "energy_eV": 1.48, "lengths_Å": {"Cl107–Si82": 2.34, "Si105–F102": 1.95, "Si105–Cl107": 2.52, "F102–Si82": 1.73}, "angles_deg": {"Si105–Cl107–Si82": 86, "F102–Si82–Cl107": 76, "Cl107–Si105–F102": 69, "Si82–F102–Si105": 129}, "imaginary_wavenumber_per_cm": 165, "bonded_neighbours_Å": {"Si82": "O80 1.62, O86 1.63, O58 1.67, F102 1.73, Cl107 2.34", "F102": "Si82 1.73, Si105 1.95", "Si105": "H106 1.48, C112 1.85, C108 1.85, F102 1.95, Cl107 2.52", "Cl107": "Si82 2.34, Si105 2.52"}, "bader_charges_e": {"Si82": 3.33, "F102": -0.91, "Si105": 2.9, "Cl107": -0.73}, "gap_eV": {"r²SCAN+rVV10": 5.85, "HSE06-D3(BJ)": 6.73}, "dipole_e_Å": -0.43}, {"state": "the path's end", "is": "a minimum", "energy_eV": -0.15, "lengths_Å": {"Cl107–Si82": 2.02, "Si105–F102": 1.61, "Si105–Cl107": 4.42, "F102–Si82": 5.0}, "bonded_neighbours_Å": {"Si82": "O86 1.61, O80 1.61, O58 1.62, Cl107 2.02", "F102": "Si105 1.61", "Si105": "H106 1.49, F102 1.61, C112 1.85, C108 1.85", "Cl107": "Si82 2.02"}, "bader_charges_e": {"Si82": 3.3, "F102": -0.88, "Si105": 3.03, "Cl107": -0.77}, "gap_eV": {"r²SCAN+rVV10": 5.97, "HSE06-D3(BJ)": 6.92}, "dipole_e_Å": -0.6}, {"state": "the surface after the step", "is": "a minimum", "lengths_Å": {"Cl107–Si82": 2.01}, "bonded_neighbours_Å": {"Si82": "O86 1.61, O80 1.61, O58 1.62, Cl107 2.01", "Cl107": "Si82 2.01"}, "bader_charges_e": {"Si82": 3.3, "Cl107": -0.77}, "gap_eV": {"r²SCAN+rVV10": 6.83, "HSE06-D3(BJ)": 7.82}, "band_edges_from_the_vacuum_eV": {"r²SCAN+rVV10": {"highest_filled": -9.06, "lowest_empty": -2.23}, "HSE06-D3(BJ)": {"highest_filled": -9.8, "lowest_empty": -1.97}}, "dipole_e_Å": -1.0}, {"state": "the leaving gas", "is": "a molecule of SiC₂H₇F", "lengths_Å": {"Si105–F102": 1.61}, "bonded_neighbours_Å": {"F102": "Si105 1.61", "Si105": "H106 1.49, F102 1.61, C108 1.85, C112 1.85"}, "bader_charges_e": {"F102": -0.88, "Si105": 3.03}, "homo_lumo_gap_eV": {"r²SCAN+rVV10": 7.66, "HSE06-D3(BJ)": 8.0}}]}, "structures": {"about": "Positions in Å of the reacting groups and the atoms that hold them, with the vacuum along +z. The minima and saddles are r²SCAN+rVV10's. The slab is periodic in its plane, so two bonded atoms may be printed a cell apart.", "the path's start": "O58 3.66 1.51 11.73; O80 2.20 3.56 12.38; Si82 3.51 2.72 12.80; O86 4.83 3.63 12.82; F102 3.31 2.11 14.23; Si105 1.94 4.23 16.43; H106 1.12 3.36 15.54; Cl107 3.11 5.40 15.17; C108 0.86 5.37 17.43; H109 1.47 6.03 18.05; H110 0.24 5.98 16.77; H111 0.20 4.79 18.08; C112 3.08 3.21 17.48; H113 2.51 2.58 18.16; H114 3.71 2.57 16.87; H115 3.73 3.86 18.08", "the saddle": "O58 3.69 1.65 11.70; O80 2.16 3.55 12.39; Si82 3.47 2.76 12.93; O86 4.88 3.56 12.83; F102 3.01 1.45 13.95; Si105 2.51 1.49 15.84; H106 1.93 0.18 15.47; Cl107 3.22 3.76 15.03; C108 1.13 2.36 16.72; H109 1.48 3.23 17.28; H110 0.38 2.70 16.01; H111 0.65 1.64 17.39; C112 4.11 1.20 16.71; H113 3.98 0.39 17.43; H114 4.88 0.89 16.01; H115 4.46 2.09 17.24", "the path's end": "O58 3.66 1.61 11.68; O80 2.16 3.62 12.39; Si82 3.47 2.77 12.80; O86 4.75 3.74 12.84; F102 0.95 -1.10 14.70; Si105 0.77 -1.35 16.29; H106 0.45 -2.79 16.44; Cl107 3.21 1.94 14.61; C108 -0.63 -0.28 16.86; H109 -0.39 0.77 16.71; H110 -1.54 -0.51 16.31; H111 -0.83 -0.44 17.92; C112 2.38 -0.95 17.11; H113 2.35 -1.21 18.17; H114 3.20 -1.51 16.65; H115 2.61 0.11 17.03"}, "run_times": ["search for a molecule's low forms with the learned potential OrbMol-v2, 2 runs (11 atoms): 16 s each on 8 vCPUs (AMD EPYC).", "search for the step's paths with the learned potential PET-MAD and D3(BJ) (115 atoms): 2,281 s on 16 vCPUs (AMD EPYC).", "r²SCAN+rVV10 relaxation, with the learned potential PET-MAD choosing the steps, 7 runs (104 to 115 atoms): 36 to 194 s each on 16 vCPUs (AMD EPYC, Intel Xeon).", "r²SCAN+rVV10 single point, with a search for lower electronic states, 10 runs (104 to 115 atoms): 45 to 228 s each on 16 vCPUs (AMD EPYC, AMD EPYC 9755, Intel Xeon).", "r²SCAN+rVV10 relaxation of a molecule in the DFT code, with the learned potential PET-MAD choosing the steps, 3 runs (11 atoms): 23 to 60 s each on 8 vCPUs (AMD EPYC, Intel Xeon).", "r²SCAN+rVV10 single point of a molecule in the DFT code, with a search for lower electronic states, 5 runs (11 atoms): 29 to 65 s each on 8 vCPUs (AMD EPYC, Intel Xeon).", "r²SCAN+rVV10 search for saddles and their ends in the DFT code, with the learned potential PET-MAD choosing the steps (115 atoms): 2,085 s on 16 vCPUs (Intel Xeon).", "rev-vdW-DF2 single point of a molecule in the DFT code, with a search for lower electronic states, 4 runs (11 atoms): 20 to 57 s each on 8 vCPUs (AMD EPYC, Intel Xeon).", "RPBE single point of a molecule in the DFT code, with a search for lower electronic states, 4 runs (11 atoms): 12 to 27 s each on 8 vCPUs (AMD EPYC, Intel Xeon).", "HSE06-D3(BJ) single point of a molecule in the DFT code, with a search for lower electronic states, 4 runs (11 atoms): 26 to 68 s each on 8 vCPUs (AMD EPYC, Intel Xeon).", "ωB97M-V single point of a molecule in the DFT code, with a search for lower electronic states, 2 runs (11 atoms): 90 to 180 s each on 8 vCPUs (AMD EPYC, Intel Xeon).", "rev-vdW-DF2 single point, with a search for lower electronic states, 3 runs (104 atoms): 32 to 58 s each on 16 vCPUs (AMD EPYC).", "RPBE single point, with a search for lower electronic states, 3 runs (104 atoms): 19 to 37 s each on 16 vCPUs (AMD EPYC).", "HSE06-D3(BJ) single point, with a search for lower electronic states, 2 runs (104 atoms): 16 to 18 s each on one H200.", "ωB97M-V single point, with a search for lower electronic states, 2 runs (104 atoms): 29 to 30 s each on one H200.", "rev-vdW-DF2 single points on 4 structures in the DFT code, with a search for lower electronic states (115 atoms): 287 s on 16 vCPUs (Intel Xeon).", "RPBE single points on 4 structures in the DFT code, with a search for lower electronic states (115 atoms): 151 s on 16 vCPUs (Intel Xeon).", "HSE06-D3(BJ) single points on 4 structures in the DFT code, with a search for lower electronic states (115 atoms): 1,839 s on 16 vCPUs (Intel Xeon).", "ωB97M-V single points on 4 structures in the DFT code, with a search for lower electronic states (115 atoms): 8,118 s on 16 vCPUs (Intel Xeon).", "r²SCAN+rVV10 force constants by finite differences in the DFT code, 5 runs (104 to 115 atoms): 197 to 1,593 s each on 16 vCPUs (AMD EPYC, AMD EPYC 9755).", "r²SCAN+rVV10 force constants by finite differences in the DFT code, 2 runs (11 atoms): 246 to 626 s each on 8 vCPUs (AMD EPYC, Intel Xeon).", "search for bound states with the learned potential PET-MAD and D3(BJ) (115 atoms): 218 s on 16 vCPUs (Intel Xeon).", "HSE06-D3(BJ) single point, with a search for lower electronic states (104 atoms): 127 s on 16 vCPUs (AMD EPYC).", "ωB97M-V single point, with a search for lower electronic states (104 atoms): 360 s on 16 vCPUs (AMD EPYC).", "search for low forms with the learned potential PET-MAD and D3(BJ) (104 atoms): 664 s on 16 vCPUs (AMD EPYC).", "r²SCAN+rVV10 relaxation of a molecule in the DFT code, with the learned potential OrbMol-v2 choosing the steps, 2 runs (11 atoms): 19 to 21 s each on 16 vCPUs (AMD EPYC).", "a run of the DFT code that needed more memory, 2 runs (11 atoms): 24 to 42 s each on 8 vCPUs (AMD EPYC).", "ωB97M-V single point of a molecule in the DFT code, with a search for lower electronic states (11 atoms): 19 s on one H100.", "ωB97M-V single point of a molecule in the DFT code, with a search for lower electronic states (11 atoms): 17 s on one H200.", "single points of a molecule or a capped cluster in HSE06-D3(BJ), ωB97M-V, r²SCAN+rVV10, in a triple-zeta basis, in the DFT code, 7 runs (8 to 19 atoms): 5 to 38 s each on 8 vCPUs (AMD EPYC, AMD EPYC 9755, Intel Xeon).", "CCSD(T) of a molecule or a capped cluster in a triple-zeta basis, with MP2 in a quadruple-zeta one, in the DFT code, 4 runs (8 to 11 atoms): 16 to 64 s each on 8 vCPUs (AMD EPYC, AMD EPYC 9755, Intel Xeon).", "CCSD(T) of a molecule or a capped cluster in a triple-zeta basis, with MP2 in a quadruple-zeta one, in the DFT code, 3 runs (19 atoms): 50 to 208 s each on 16 vCPUs (AMD EPYC, Intel Xeon)."]}